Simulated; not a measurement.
{"step": "Si2Cl6* → 2 SiCl3*", "face": "C54-TiSi₂(131)", "about": "Part of a network of reactions for the thermal atomic layer deposition of TiSi2 on itself. The slab was cut from the crystal at rev-vdW-DF2's lattice (a = 4.805, b = 8.267, c = 8.541 Å), and is 7.5 Å thick, with its lowest 50% of atoms held and Si and Ti outermost. In rev-vdW-DF2 its surface energy is 10% above that of the lowest face that was tried, (111), at chemical potentials midway between those of the film's equilibria with its two neighbouring solids. In rev-vdW-DF2's tests of this slab with Cl, CO and an adatom, a finer k-mesh than the energies' moved an energy of adsorption by up to 0.01 eV (0.8%), a wider cell (where the site was the same) by 0.008 eV (0.5%), and more held layers by 0.01 eV (0.7%), where the percentages are of those energies' mean size. By rev-vdW-DF2's static energies this ending would take up more Si even at the film's Si-poor limit, so a lone fragment here binds to a face that would probably be partly covered. The film is taken to be this form of the crystal, though it may grow in another, or be amorphous.", "method": "Plane-wave PAW DFT in our DFT code. rev-vdW-DF2 made the structures and vibrations, from starts that learned potentials proposed, and r²SCAN+rVV10, optB88-vdW and RPBE are single points on those structures. optB88-vdW is close kin to rev-vdW-DF2, so their agreement shows little, and RPBE has no dispersion, so it binds large fragments too weakly. A star marks what is adsorbed. Each fragment is alone in its cell on a clean face, where a film that grows is crowded and rough. Energies are electronic, with no zero-point energy unless they say so. The slab is Ti24Si48, with its lowest 36 atoms held, in a cell of 1.11 nm² by 27.5 Å, with a dipole correction. Its k-mesh is 2×2 shifted for structures and 3×3 shifted for energies, which are extrapolated from a Gaussian smearing of 0.2 eV. Each energy had a search for lower electronic states. rev-vdW-DF2's also tested for a magnet, and the other methods have spin only where it found one. Wavenumbers are with the slab held still, so by the reduced mass the stretch of a bond to one of its atoms is too low, by up to about half where that atom is much the lighter. Reactants and products are each at their lowest found, and apart, from runs that aren't among those timed here. For a metal complex that any cycle doses, a whole silane, H2, O2, O3 and N2O, that is only among the forms in which it lands from the gas. Free molecules and solids were relaxed in rev-vdW-DF2 too, in cells and meshes of their own, and each method has one cutoff for them and the slab. Atoms count as bonded within 1.22 times the sum of their covalent radii plus 0.1 Å, and hollows of different stacking aren't told apart.", "search": "The learned potential PET-MAD began 36 scans and 80 guesses with the bonds half made, and refined the lowest. Another learned potential climbed from 32 copies of the lowest tops. DFT tried 1 of the lowest paths, and a lower one may exist. Moves between sites and conformers are taken to be faster than the step. One calculator jumped between all these structures, which is the likely cause of any warning on its trajectory's energy.", "known_errors": ["Against 15 barriers of small molecules on Ru, Rh, Ir and NiAl, derived from measurements (three are those of functionals that match molecular beams, one of them RPBE), the mean absolute error was 0.41 eV (46% of the mean size) in rev-vdW-DF2, 0.50 (55%) in r²SCAN+rVV10, 0.35 (39%) in optB88-vdW and 0.16 (18%) in RPBE. On average rev-vdW-DF2 put the 7 from the gas 0.56 eV (77%) too low, the 5 splittings on the surface 0.29 eV (31%) too low and the 3 recombinations 0.28 eV (22%) too high. In rev-vdW-DF2, 29 differences between them of over 0.2 eV (0.87 on average) were 58% off, and 86% had the right sign. So rev-vdW-DF2 missed our pass mark (0.2 eV and 25%, with differences under 50% off and 85% right in sign). RPBE met it. Trends between faces are barely tested. No measured case had a halogen, a precursor or a large ligand, or was on Mo or a silicide.", "A random 162 steps were searched again on PET-MAD alone, about three times as hard and from another seed. In rev-vdW-DF2 its top was over 0.1 eV lower (about 14% of a typical barrier) in 24, and that much higher in 11. Only 10 of the lower ones were converged saddles that lead to the products, and those were at most 0.5 eV lower.", "As a test of the program alone, VASP made r²SCAN+rVV10 single points on the same structures for 1099 steps of smaller fragments without spin. Its barriers differed from our DFT code's by a mean 0.004 eV (0.6% of their mean size), and by at most 0.03."], "outcome": "On the lowest proposed path DFT couldn't converge this step's saddle, so the barrier is only an estimate, which may be too high or too low. The top is no stationary point: DFT relaxed it with its reacting coordinates held where PET-MAD's path was highest, and with springs on any other bond within the adsorbate that was about to part. Its distances from the slab were held too, as a first relaxation slid away from that point or was otherwise unsound. ", "reaction_energy_eV": {"rev-vdW-DF2": -3.04, "r²SCAN+rVV10": -2.84, "optB88-vdW": -2.87, "RPBE": -2.45, "range": "0.59 eV, 21% of their mean size (0.20 eV without RPBE)", "signs": "agree"}, "in_rev-vdW-DF2": {"apart": {"Si2Cl6*": "Cl to 1 Ti (×2)", "SiCl3*": "Cl to 1 Ti (×2); Si to 1 Si and 2 Ti"}, "at_the_top": {"bonds_to_the_slab_Å": {"Cl1–Ti(s)": [2.58], "Cl3–Ti(s)": [2.78], "Cl6–Ti(s)": [2.5]}, "own_bonds_Å": {"Cl1–Si2": 2.17, "Si2–Cl3": 2.07, "Si2–Cl4": 2.06, "Si2–Si5": 2.41, "Si5–Cl6": 2.15, "Si5–Cl7": 2.06, "Si5–Cl8": 2.12}, "bader_charge_e": -0.5, "bader_charges_e": {"Cl1": -0.73, "Si2": 1.94, "Cl3": -0.77, "Cl4": -0.71, "Si5": 1.95, "Cl6": -0.74, "Cl7": -0.71, "Cl8": -0.73}, "work_function_eV": {"clean": 4.38, "with_it": 4.19}, "d_band_centre_of_the_bonded_atoms_when_clean_eV": 1.04, "largest_move_of_a_slab_atom_Å": 0.2, "wavenumbers_cm-1": "95i 35i 27 37 47 67 68 81 90 94 100 123 146 166 174 192 216 238 345 425 457 494 503 534"}}, "notes": ["Si2Cl6* is taken as it lands from the gas, with no full bond from its Si to the slab. A form with one may be much lower, and may be the one in which it lands on another face.", "In RPBE the reactant lies above the free molecule at this structure, so that method's rates here mean little."], "run_times": ["a search for a fragment's poses with the learned potential PET-MAD (80 atoms): 562 s on 16 vCPUs (AMD EPYC).", "a search for a step's saddles with the learned potential PET-MAD (80 atoms): 3,039 s on 16 vCPUs (AMD EPYC).", "rev-vdW-DF2 search for a saddle and its ends in our DFT code, with the learned potential PET-MAD choosing the steps (80 atoms): 8,902 s on 16 vCPUs (Intel Xeon).", "rev-vdW-DF2 relaxation of a slab in our DFT code (72 atoms): 31 s on 16 vCPUs (AMD EPYC).", "rev-vdW-DF2 single point on a slab in our DFT code, with a search for lower electronic states, 3 runs (72 to 80 atoms): 82 to 1,055 s each on 16 vCPUs (AMD EPYC, Intel Xeon).", "r²SCAN+rVV10 single point on a slab in our DFT code, with a search for lower electronic states, 2 runs (72 to 80 atoms): 206 to 293 s each on 16 vCPUs (Intel Xeon).", "optB88-vdW single point on a slab in our DFT code, with a search for lower electronic states, 2 runs (72 to 80 atoms): 39 to 103 s each on 16 vCPUs (AMD EPYC, Intel Xeon).", "RPBE single point on a slab in our DFT code, with a search for lower electronic states, 2 runs (72 to 80 atoms): 40 to 60 s each on 16 vCPUs (AMD EPYC, Intel Xeon).", "searches for saddles and their ends with a learned potential, and not DFT (80 atoms): 22 s on one shared H100.", "rev-vdW-DF2 relaxation of a held top in our DFT code, with the learned potential PET-MAD choosing the steps (80 atoms): 87 s on 16 vCPUs (Intel Xeon).", "rev-vdW-DF2 force constants of an adsorbate by finite differences in our DFT code, 2 runs (80 atoms): 490 to 1,159 s each on 16 vCPUs (Intel Xeon)."]}